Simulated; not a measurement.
{"material": "amorphous SiO₂/largely crystalline HfO₂ with an oxide layer of 75% Ge and 25% Ba", "family": "dipole layers between amorphous silica and largely crystalline hafnia", "design": {"dopant": "Ba", "codopant": "Ge", "share": 75}, "added_cations_1e14_per_cm2": {"Ba": 1.81, "Ge": 5.44}, "method": "Learned potentials made this structure. NEP89 quenched the two films, and PET-MAD relaxed them, and then, with every mass set to 25 u, melted the middle of the stack at 5000 K, held it at 3200 K for 4.5 ps, cooled it to 1400 K in 9 ps and then to 100 K, and relaxed it. r²SCAN at 500 eV (PAW, Γ point, dipole correction) then relaxed it for up to 12 steps, towards 0.12 eV/Å. Atoms tagged 0 stayed where the potentials put them, and those tagged 2 moved as one body. The undoped stacks' and crystalline oxides' values were calculated beforehand in the DFT code, with the same PAW files. A threshold shift is the vacuum step of a blank, which is the same stack with a layer of HfO₂, less this stack's.", "check_against_measurements": "This method missed its check: for six elements, differences between mean shifts were 0.32 V off, where 0.25 was allowed and predicting no change gives 0.44. That supports a large change's direction, and not its size. The other quantities are unchecked. No measured shift was compared for Ba. No measured shift was compared for Ge.", "limits": "There is no silicon channel, gate metal or fixed charge, and the layer was put at the interface by hand. The potentials have no explicit long-range electrostatics. PET-MAD's energies favour large dipoles more than r²SCAN's do, so it probably exaggerates differences between layers. The slab's free faces can set its gap. The melt's height is fixed by an assumed volume for each oxide, which the added thickness mostly repeats.", "note": "This is one small glass. Its step scatters from glass to glass by 0.6 to 1.2 V, depending on the layer, so only the mean of many is a prediction. A state's shares are as the DFT code divides it among the atoms, and another division would give other shares.", "zero_of_the_shifts": "The blank only adds HfO₂ to HfO₂, which should shift nothing, yet its vacuum step lies 0.26 ± 0.05 V from that of the stack with no layer, for an unknown cause. So the zero of these shifts is unsure by about that much, and those from the blank were mostly more negative than the measured ones.", "threshold_shift_of_all_cells_V": {"mean": -0.513, "standard_error": 0.077, "cells": 126, "mean_from_the_stack_with_no_layer": -0.243}, "r2SCAN": {"vacuum_step_hafnia_less_silica_eV": -0.908, "slab_gap_eV": 3.371, "highest_filled_state_shares": {"O": 0.94, "Si": 0.0, "Hf": 0.0, "Ge": 0.04, "Ba": 0.01}, "lowest_empty_state_shares": {"O": 0.61, "Si": 0.08, "Hf": 0.08, "Ge": 0.23, "Ba": 0.01}, "threshold_shift_V": -0.71, "largest_force_left_eV_per_angstrom": 0.085, "dopants": {"Ba": {"effective_coordination_number": 6.33, "oxygen_bond_angstrom": 2.724, "share_of_its_oxygens_on_Si": 0.43, "share_of_its_oxygens_on_Hf": 0.64}, "Ge": {"effective_coordination_number": 3.95, "oxygen_bond_angstrom": 1.755, "share_of_its_oxygens_on_Si": 0.5, "share_of_its_oxygens_on_Hf": 0.41}}, "Si_O_Si_bridges": 40, "oxygens_on_one_Si": 16, "O_O_bonds": 0}, "structure_from_the_learned_potentials": {"cell_angstrom": [10.5, 10.5, 30.0], "elements": "O O O O O O Si Si O Si Si O Si Si O O O Si O O O O O Si O Si O O O O O O Si O O Si Si Si O Si O O O O Si O O O Si O O Si Si Si O Si O O O Si O Si O O O Si O O O Si O O O Hf O Hf O O Hf O O O O O Hf Hf O O O O O O Hf O Hf O O O O Hf O O O O O O Hf Hf Hf Hf O O Hf O O O Hf Hf O O O Hf O O O Hf Hf Hf O Hf O O O Hf Hf O O Hf O O O O O Hf Ge O O O O O Ge O Ge Ba O O O Ge Ge Ge O O O Ba O O", "tags": "0100101101011100000011111000011001011101100101010000111000100011111111112112211222121222121121121111222111121211222221222121222221211211121121111111111111111111111111", "positions_angstrom": [[6.141, 8.973, 7.746], [1.56, 4.263, 13.745], [9.391, 1.949, 9.505], [10.166, 5.298, 6.699], [0.697, 7.788, 10.402], [6.963, 2.756, 8.858], [8.322, 3.22, 9.646], [1.992, 8.046, 14.177], [1.742, 6.793, 5.927], [4.819, 8.768, 10.818], [8.683, 5.002, 7.306], [8.619, 0.472, 11.522], [1.038, 3.488, 15.067], [5.073, 1.595, 17.243], [5.403, 3.307, 6.9], [3.148, 7.397, 8.104], [1.824, 9.548, 8.429], [3.17, 6.574, 6.7], [3.683, 3.306, 8.878], [4.172, 9.455, 9.495], [6.44, 8.715, 11.112], [8.31, 2.19, 13.631], [8.847, 7.53, 11.851], [3.618, 3.361, 10.528], [4.426, 7.166, 10.725], [0.199, 6.823, 6.45], [8.494, 9.266, 7.022], [4.538, 7.1, 5.971], [6.724, 8.22, 5.45], [4.037, 1.896, 11.093], [0.859, 2.399, 18.409], [7.877, 6.436, 7.084], [0.592, 8.653, 9.016], [2.148, 3.794, 11.104], [10.077, 9.801, 9.499], [9.018, 0.42, 9.954], [10.496, 7.236, 11.771], [5.737, 0.383, 14.522], [7.638, 0.006, 9.26], [7.185, 7.394, 11.796], [5.056, 9.504, 14.931], [3.407, 5.007, 6.951], [8.854, 4.558, 8.879], [10.338, 3.168, 12.25], [5.357, 8.448, 6.389], [7.567, 4.447, 16.615], [4.016, 9.436, 6.731], [4.729, 1.181, 13.533], [8.147, 7.855, 6.24], [7.968, 3.675, 6.62], [6.979, 1.038, 6.912], [7.304, 10.127, 7.733], [3.762, 0.808, 12.266], [5.292, 5.811, 10.345], [7.195, 0.007, 13.836], [4.506, 4.257, 7.867], [0.11, 7.644, 7.852], [5.345, 5.358, 8.78], [6.388, 7.164, 13.199], [3.329, 9.028, 8.179], [9.567, 7.525, 5.472], [6.842, 2.643, 7.248], [7.906, 3.566, 11.183], [9.876, 10.484, 13.658], [4.132, 9.758, 11.927], [8.488, 0.651, 13.098], [4.624, 4.523, 11.07], [5.228, 8.628, 19.493], [6.812, 6.136, 10.819], [1.048, 4.252, 12.182], [0.804, 7.857, 13.043], [2.134, 1.031, 12.506], [10.4, 3.563, 24.548], [3.375, 9.254, 19.073], [1.347, 5.289, 18.735], [10.398, 10.253, 23.022], [5.149, 9.135, 22.735], [6.617, 2.727, 20.239], [5.198, 6.755, 20.413], [5.148, 6.413, 22.536], [5.149, 3.884, 22.726], [6.897, 3.564, 24.545], [3.312, 2.545, 20.291], [8.648, 9.138, 22.73], [4.986, 1.526, 20.482], [6.899, 5.002, 23.016], [10.401, 6.369, 24.488], [10.396, 1.12, 24.499], [5.487, 3.072, 17.735], [1.648, 9.134, 22.731], [10.393, 5.141, 20.924], [3.484, 5.325, 20.932], [1.648, 7.661, 24.119], [3.439, 0.002, 20.865], [1.673, 1.292, 16.99], [8.65, 3.888, 22.734], [7.17, 7.832, 20.532], [3.606, 1.293, 16.674], [8.762, 5.441, 18.846], [7.105, 9.376, 19.169], [5.156, 1.162, 22.538], [8.649, 6.416, 22.533], [3.396, 8.809, 24.55], [6.84, 0.154, 20.875], [5.5, 5.757, 18.739], [10.082, 3.974, 15.62], [6.937, 4.305, 18.731], [1.649, 2.414, 24.124], [8.689, 6.585, 20.462], [5.148, 7.662, 24.122], [10.334, 2.519, 20.673], [2.034, 3.367, 16.285], [10.401, 5.0, 23.016], [3.399, 6.367, 24.492], [1.653, 6.411, 22.534], [10.397, 8.811, 24.547], [3.399, 10.248, 23.022], [0.068, 8.203, 16.818], [6.898, 6.37, 24.491], [6.899, 8.812, 24.548], [8.65, 1.168, 22.539], [1.638, 1.491, 20.341], [1.651, 3.881, 22.73], [1.462, 7.496, 15.62], [3.4, 3.561, 24.547], [3.4, 4.999, 23.017], [8.648, 7.666, 24.118], [5.15, 2.416, 24.121], [3.401, 1.119, 24.491], [8.398, 1.65, 20.366], [1.645, 1.161, 22.541], [0.032, 7.612, 20.829], [3.149, 7.684, 20.257], [6.899, 10.254, 23.023], [10.325, 4.024, 19.2], [8.409, 0.413, 18.855], [6.751, 9.099, 17.204], [8.649, 2.415, 24.125], [2.078, 0.306, 18.727], [0.045, 10.395, 20.709], [6.903, 1.121, 24.499], [8.606, 2.971, 18.746], [9.095, 8.374, 18.772], [1.773, 6.252, 20.42], [5.31, 8.575, 16.395], [5.465, 6.963, 15.768], [3.778, 8.634, 17.225], [4.557, 4.927, 14.321], [6.968, 5.303, 20.826], [9.291, 6.808, 16.017], [8.731, 5.21, 15.588], [0.243, 10.178, 16.614], [10.488, 8.956, 19.73], [8.614, 1.608, 16.527], [1.215, 8.365, 18.562], [5.215, 0.618, 18.591], [3.42, 7.452, 13.747], [8.706, 3.649, 12.731], [4.964, 6.537, 14.092], [1.062, 0.44, 13.749], [8.418, 5.014, 13.785], [0.313, 5.64, 11.793], [6.049, 1.224, 15.923], [3.759, 5.157, 16.834], [0.852, 1.792, 14.906], [2.046, 9.686, 14.411]]}, "structure_after_r2SCAN": {"cell_angstrom": [10.5, 10.5, 30.0], "elements": "O O O O O O Si Si O Si Si O Si Si O O O Si O O O O O Si O Si O O O O O O Si O O Si Si Si O Si O O O O Si O O O Si O O Si Si Si O Si O O O Si O Si O O O Si O O O Si O O O Hf O Hf O O Hf O O O O O Hf Hf O O O O O O Hf O Hf O O O O Hf O O O O O O Hf Hf Hf Hf O O Hf O O O Hf Hf O O O Hf O O O Hf Hf Hf O Hf O O O Hf Hf O O Hf O O O O O Hf Ge O O O O O Ge O Ge Ba O O O Ge Ge Ge O O O Ba O O", "tags": "0100101101011100000011111000011001011101100101010000111000100011111111112112211222121222121121121111222111121211222221222121222221211211121121111111111111111111111111", "positions_angstrom": [[6.141, 8.973, 7.746], [1.665, 4.097, 13.712], [9.391, 1.949, 9.505], [10.166, 5.298, 6.699], [0.788, 7.766, 10.366], [6.963, 2.756, 8.858], [8.328, 3.214, 9.649], [2.244, 7.857, 14.058], [1.742, 6.793, 5.927], [4.954, 8.729, 10.746], [8.683, 5.002, 7.306], [8.685, 0.432, 11.483], [1.278, 3.248, 15.036], [5.475, 1.245, 17.187], [5.403, 3.307, 6.9], [3.148, 7.397, 8.104], [1.824, 9.548, 8.429], [3.17, 6.574, 6.7], [3.683, 3.306, 8.878], [4.172, 9.455, 9.495], [6.591, 8.632, 10.966], [8.515, 2.014, 13.639], [8.998, 7.424, 11.771], [3.739, 3.301, 10.531], [4.532, 7.139, 10.691], [0.199, 6.823, 6.45], [8.494, 9.266, 7.022], [4.538, 7.1, 5.971], [6.724, 8.22, 5.45], [4.26, 1.861, 11.085], [1.314, 2.021, 18.286], [7.877, 6.436, 7.084], [0.592, 8.653, 9.016], [2.27, 3.661, 11.116], [10.077, 9.801, 9.499], [9.03, 0.422, 9.926], [10.642, 7.13, 11.722], [6.015, 0.158, 14.447], [7.638, 0.006, 9.26], [7.342, 7.323, 11.676], [5.334, 9.276, 14.83], [3.407, 5.007, 6.951], [8.854, 4.558, 8.879], [10.441, 3.052, 12.164], [5.357, 8.448, 6.389], [7.824, 4.172, 16.577], [4.016, 9.436, 6.731], [5.024, 1.054, 13.515], [8.147, 7.855, 6.24], [7.968, 3.675, 6.62], [6.979, 1.038, 6.912], [7.304, 10.127, 7.733], [4.019, 0.755, 12.252], [5.375, 5.774, 10.337], [7.458, -0.236, 13.763], [4.506, 4.257, 7.867], [0.11, 7.644, 7.852], [5.345, 5.358, 8.78], [6.573, 7.093, 13.079], [3.329, 9.028, 8.179], [9.567, 7.525, 5.472], [6.842, 2.643, 7.248], [7.958, 3.506, 11.208], [10.12, 10.309, 13.492], [4.37, 9.709, 11.903], [8.704, 0.497, 13.056], [4.726, 4.483, 11.057], [5.682, 8.22, 19.33], [6.925, 6.066, 10.718], [1.151, 4.134, 12.156], [1.001, 7.721, 12.973], [2.393, 0.946, 12.502], [10.91, 3.125, 24.402], [3.823, 8.877, 18.946], [1.836, 4.875, 18.59], [10.909, 9.816, 22.877], [5.659, 8.697, 22.589], [7.112, 2.299, 20.176], [5.645, 6.37, 20.274], [5.658, 5.975, 22.39], [5.66, 3.446, 22.58], [7.407, 3.126, 24.4], [3.791, 2.137, 20.185], [9.159, 8.701, 22.584], [5.468, 1.126, 20.362], [7.409, 4.564, 22.87], [10.911, 5.932, 24.342], [10.907, 0.682, 24.354], [5.916, 2.68, 17.754], [2.158, 8.696, 22.585], [10.889, 4.727, 20.776], [3.989, 4.905, 20.788], [2.158, 7.223, 23.974], [3.926, -0.41, 20.725], [2.077, 0.952, 16.856], [9.16, 3.451, 22.588], [7.629, 7.41, 20.383], [4.011, 1.063, 16.58], [9.252, 5.065, 18.704], [7.553, 8.959, 19.025], [5.666, 0.725, 22.393], [9.159, 5.978, 22.387], [3.906, 8.372, 24.404], [7.33, -0.282, 20.729], [5.953, 5.379, 18.623], [10.365, 3.729, 15.692], [7.39, 3.926, 18.689], [2.159, 1.977, 23.978], [9.177, 6.193, 20.327], [5.658, 7.225, 23.977], [10.813, 2.116, 20.532], [2.385, 3.063, 16.142], [10.911, 4.562, 22.871], [3.909, 5.929, 24.346], [2.163, 5.973, 22.388], [10.907, 8.373, 24.401], [3.909, 9.81, 22.876], [0.412, 7.914, 16.734], [7.408, 5.932, 24.345], [7.409, 8.374, 24.402], [9.16, 0.73, 22.393], [2.115, 1.098, 20.208], [2.161, 3.444, 22.584], [1.77, 7.252, 15.484], [3.91, 3.123, 24.401], [3.91, 4.562, 22.871], [9.158, 7.228, 23.972], [5.66, 1.978, 23.975], [3.911, 0.681, 24.345], [8.888, 1.232, 20.233], [2.155, 0.724, 22.396], [0.534, 7.2, 20.693], [3.607, 7.259, 20.078], [7.409, 9.816, 22.878], [10.789, 3.641, 19.048], [8.859, 0.01, 18.709], [7.171, 8.75, 17.035], [9.159, 1.978, 23.979], [2.545, -0.052, 18.569], [0.538, 9.984, 20.582], [7.413, 0.683, 24.353], [9.055, 2.583, 18.626], [9.552, 7.983, 18.674], [2.274, 5.804, 20.283], [5.696, 8.29, 16.24], [5.756, 6.683, 15.593], [4.184, 8.361, 17.084], [4.833, 4.718, 14.053], [7.484, 4.878, 20.681], [9.592, 6.545, 15.978], [9.009, 4.955, 15.598], [0.581, 9.873, 16.504], [10.973, 8.55, 19.61], [8.986, 1.229, 16.433], [1.669, 8.024, 18.401], [5.631, 0.204, 18.471], [3.658, 7.28, 13.57], [8.828, 3.486, 12.722], [5.183, 6.351, 13.922], [1.302, 0.249, 13.667], [8.654, 4.828, 13.812], [0.46, 5.535, 11.723], [6.423, 0.934, 15.852], [4.306, 4.665, 16.659], [1.035, 1.558, 14.852], [2.306, 9.5, 14.308]]}, "run_times": ["melt and quench of 2 cells with the learned potential PET-MAD, 64 runs (166 atoms): 2,185 to 6,612 s each on 4 vCPUs (AMD EPYC, Intel Xeon).", "r²SCAN relaxation, 128 runs (166 atoms): 106 to 1,053 s each on 16 vCPUs (AMD EPYC, Intel Xeon).", "HSE06 single point, 4 runs (166 atoms): 388 to 528 s each on 16 vCPUs (AMD EPYC)."]}